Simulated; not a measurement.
{"series": "Core levels after adsorption of the compounds MH3 on bare Si(100), with buckled dimers (p(2×2))", "what_changes": "the central atom M", "about": "These values are gathered from the members' own records, and the series may have further members that aren't given here. A pair of members is compared in the methods that have both. The methods disagree on it if two put it in opposite orders, each by more than any stated margin, and it's otherwise too close to tell if one is within that margin. Signs are counted likewise. A percentage is null where the mean size is within the margin. Agreement between methods doesn't show that they're right.", "quantities": [{"quantity": "shift of the named atom's line from the free molecule's, in eV", "methods_and_checks": ["Plane-wave PAW DFT in VASP 6.6.1, as the difference of total energies with and without a core hole, corrected on a surface for the hole's periodic images. Each functional takes the same structure, which r²SCAN+rVV10 in our DFT code relaxed, mostly from a learned potential's proposal. Each element's binding energies are tied to one measured line, so the functionals' agreement on their size shows little, and it's their changes between members that test them. The runs have a frozen core, and on our test molecules r²SCAN's 2p shifts of Al, Si, P and S were on average 6 to 7% larger than all-electron PySCF's, by up to 0.6 eV, and some metals' were off by as large a share or more. A small shift whose initial- and final-state parts nearly cancel can be off by a larger one. A member with unlike atoms of an element gives the sort that its note names. Unless the quantity names an element, that atom can be of another element from one member to the next, as the one that binds comes first. Outside metals each face has its own zero, its vacuum level, so a change of binding energy between faces includes that of their potentials, and spectra wouldn't show it as it stands. Members can differ in their site and coverage, and their own records have the known errors."], "members": [{"member": "BH3", "note": "1s of B in BH3, bonded to 3 H, and to 2 Si of the surface; counted from free BH3's B bonded to 3 H; its own record has a doubt; its sort is unchecked against measurements", "r²SCAN": -4.34, "HSE06": -4.32, "PBEsol": -4.5}, {"member": "PH3", "note": "2p3/2 of P in PH3, bonded to 3 H, and to Si of the surface; counted from free PH3's P bonded to 3 H; its sort is unchecked against measurements", "r²SCAN": -0.06, "HSE06": -0.02, "PBEsol": -0.29}, {"member": "AsH3", "note": "3d5/2 of As in AsH3, bonded to 3 H, and to Si of the surface; counted from free AsH3's As bonded to 3 H; its sort is unchecked against measurements", "r²SCAN": -0.28, "HSE06": -0.24, "PBEsol": -0.47}], "agreement": {"margin": 0.1, "all methods": {"on_each_member's_sign": {"agree": 2, "disagree": 0, "too_close_to_tell": 1}, "on_each_pair's_order": {"agree": 3, "disagree": 0}}, "HSE06 against r²SCAN": {"on_each_member's_sign": {"agree": 2, "disagree": 0, "too_close_to_tell": 1}, "on_each_pair's_order": {"agree": 3, "disagree": 0}, "mean_difference": 0.0333, "mean_absolute_difference_as_percent_of_the_mean_size": 2.1, "mean_absolute_difference_in_changes_between_members_as_percent_of_their_mean_size": 0.5}, "PBEsol against r²SCAN": {"on_each_member's_sign": {"agree": 2, "disagree": 0, "too_close_to_tell": 1}, "on_each_pair's_order": {"agree": 3, "disagree": 0}, "mean_difference": -0.193, "mean_absolute_difference_as_percent_of_the_mean_size": 12.4, "mean_absolute_difference_in_changes_between_members_as_percent_of_their_mean_size": 1.6}}}, {"quantity": "shift from the substrate's own line, of a surface atom that the species has changed, in eV", "methods_and_checks": ["Plane-wave PAW DFT in VASP 6.6.1, as the difference of total energies with and without a core hole, corrected on a surface for the hole's periodic images. Each functional takes the same structure, which r²SCAN+rVV10 in our DFT code relaxed, mostly from a learned potential's proposal. Each element's binding energies are tied to one measured line, so the functionals' agreement on their size shows little, and it's their changes between members that test them. The runs have a frozen core, and on our test molecules r²SCAN's 2p shifts of Al, Si, P and S were on average 6 to 7% larger than all-electron PySCF's, by up to 0.6 eV, and some metals' were off by as large a share or more. A small shift whose initial- and final-state parts nearly cancel can be off by a larger one. A member with unlike atoms of an element gives the sort that its note names. Unless the quantity names an element, that atom can be of another element from one member to the next, as the one that binds comes first. Outside metals each face has its own zero, its vacuum level, so a change of binding energy between faces includes that of their potentials, and spectra wouldn't show it as it stands. Members can differ in their site and coverage, and their own records have the known errors."], "members": [{"member": "BH3", "note": "2p3/2 of surface Si bonded to 3 Si, and to B of the species; its own record has a doubt; its sort is unchecked against measurements", "r²SCAN": -0.19, "HSE06": -0.2, "PBEsol": -0.17}, {"member": "PH3", "note": "2p3/2 of surface Si bonded to 3 Si, and to P of the species; its sort is unchecked against measurements", "r²SCAN": 0.59, "HSE06": 0.6, "PBEsol": 0.56}, {"member": "AsH3", "note": "2p3/2 of surface Si bonded to 3 Si, and to As of the species; its sort is unchecked against measurements", "r²SCAN": 0.63, "HSE06": 0.66, "PBEsol": 0.6}], "agreement": {"margin": 0.1, "all methods": {"on_each_member's_sign": {"agree": 3, "disagree": 0}, "on_each_pair's_order": {"agree": 2, "disagree": 0, "too_close_to_tell": 1}}, "HSE06 against r²SCAN": {"on_each_member's_sign": {"agree": 3, "disagree": 0}, "on_each_pair's_order": {"agree": 2, "disagree": 0, "too_close_to_tell": 1}, "mean_difference": 0.01, "mean_absolute_difference_as_percent_of_the_mean_size": 3.5, "mean_absolute_difference_in_changes_between_members_as_percent_of_their_mean_size": 4.9}, "PBEsol against r²SCAN": {"on_each_member's_sign": {"agree": 3, "disagree": 0}, "on_each_pair's_order": {"agree": 2, "disagree": 0, "too_close_to_tell": 1}, "mean_difference": -0.0133, "mean_absolute_difference_as_percent_of_the_mean_size": 5.7, "mean_absolute_difference_in_changes_between_members_as_percent_of_their_mean_size": 6.1}}}]}